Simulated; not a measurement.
{"film": "amorphous Ga–Zn oxide (Ga:Zn = 1:5)", "defect": "an oxygen vacancy", "method": "Plane-wave PAW DFT in VASP 6.6.1, with the potentials In_d, Ga_d_GW, Zn, O and H, at 450 eV, in a periodic amorphous cell of about 72 metal atoms, made self-consistent at the one k-point (¼, ¼, ¼). Each run begins with a rough one in PBEsol, which in a charged cell gives a BRMIX warning, as it starts from neutral atoms. Every run is a single point at a structure that r²SCAN relaxed in our DFT code, in a cell that a learned potential had quenched. A defect's structure is a minimum from a search about one site. It needn't be the lowest there, nor its charge the stable one. The cell has one defect for about 100 O, and a uniform background cancels any charge. Its O are matched to the perfect film's by the least movement, which also names any vacant site, and a distance from the defect is from the nearest of that site and its H. r²SCAN and LAK are meta-GGAs, and HSE06 is a screened hybrid. A quadrupole coupling, as NMR sees it, is C_Q = eQV_zz/h, where V_zz is the largest principal value in size of the electric field gradient at the nucleus, with the atoms at rest and no spin. η is that tensor's asymmetry, from 0 to 1, and near 1 the sign of C_Q means little. Q is 2.85783 for ²H, −25.58 for ¹⁷O, 772 for ¹¹⁵In, 107 for ⁷¹Ga and 122 for ⁶⁷Zn, in mb (Pyykkö, Mol. Phys. 116, 1328, 2018), the last good to 8%. The cores are frozen, so their polarisation is left out. The atoms described are any H, any hydroxyl's O, the nearest metal to any H on metal and, where electrons are trapped, the nearby metal or pair of metals whose spheres gain most s electrons in r²SCAN. Beside an H, those must also match the metals that hold the electrons in our DFT code. If that leaves no O or no metal, the most changed one is added, which is that within 4 Å whose 1s level the defect moves most, up or down. In, Ga and Zn count as bonded to O within 2.65, 2.35 and 2.5 Å, and to H within 2.45, 2.2 and 2.25, and H to O within 1.3.", "film's_making": "The film is modelled by 7 cubic, periodic and stoichiometric cells of 150 atoms, with no surface and no hydrogen of their own. A learned potential cooled each from a melt, at 30 K/ps from 1,900 to 700 K, at no pressure. Most compositions were cooled more slowly, but those like this one then tend to crystallise. 1 more of this film's cells was dropped for beginning to crystallise. r²SCAN relaxed the cells to zero pressure, though a cube keeps a shear stress of about 1 GPa, and aged them: it put a vacancy (neutral, and +2) or a proton at each O, or a hydride beside each metal atom, relaxed, undid that and relaxed again, and kept any form that was over 0.04 eV lower with no O–O or metal–metal bond. A wider search can still find lower ones. A sputtered or ALD film isn't made so, and its structure may differ.", "known_errors": "Against PySCF's r²SCAN with all electrons in 11 small molecules, the gradients at In, Ga and Zn were on average 10 to 12% too small with the usual potentials, and 2 to 4% with semicore ones, which free the next s and p shells. With either they were about 4% too small at O, and 3% too large at H. In four cells of amorphous InGaZnO₄, semicore potentials raised In's by 10%, Ga's by 9% and Zn's by 4%. No value here is corrected for that. In five defects' cells with the usual potentials, a cutoff of 600 eV or four k-points moved an element's in r²SCAN by under 1% on average. No larger cell was tried, and no second code has repeated a film.", "lab_check": "Against seven measured couplings of Zn, Ga and O in crystalline oxides and hydroxides, r²SCAN's median miss was 20%, which misses our bar of 15%, LAK's 20% and HSE06's 18%. r²SCAN's were 20 to 26% too small at three Ga, 43% at the one Zn, and up to 17% too large at three O. With semicore potentials, which we tried afterwards, its median miss was 18%. We found none at In or H, or in a film.", "series": "Quadrupole couplings: oxygen vacancies in amorphous Ga–Zn oxide (Ga:Zn = 1:5)", "cell": {"name": "cell 5, site 81", "atoms_with_no_defect": "Ga12 Zn60 O78", "side_Å": 12.34, "film's_density_g/cm³": 5.27}, "charge": "0", "metals_about_the_vacant_site_in_the_perfect_film": "GaZn2", "atoms_within_4_Å_of_the_defect_or_described_below,_by_their_numbers_in_this_cell,_xyz_in_Å": "the vacant site: 0.00 0.00 0.00; Ga 3: 0.53 1.22 0.61; Zn 48: -0.59 -0.23 -1.34; Zn 30: 1.06 -1.40 0.28; O 100: -2.33 -1.01 -0.66; O 143: -0.32 2.82 0.08; O 103: 2.04 -0.83 1.87; O 87: 0.31 1.49 2.49; O 148: -0.30 -2.92 0.44; O 144: 2.38 1.72 0.56; O 131: -0.02 -1.80 -2.40; Ga 10: -2.00 -2.31 0.65; O 138: -0.83 1.17 -2.79; Zn 59: -2.96 0.19 1.15; O 133: -2.26 -1.31 2.13; O 140: 2.37 -2.27 -0.84; Zn 29: -0.97 2.85 -1.84; O 145: -2.48 1.83 2.00; Zn 66: 3.54 0.17 1.08; Zn 34: 1.60 0.37 3.42; Zn 45: -0.17 -3.52 -1.57; Zn 35: 1.90 -1.88 -2.80", "nuclei": [{"nucleus": "¹⁷O of atom 100", "is": "the most changed O within 4 Å", "neighbours_(and_how_many_O_each_metal_has)": "Ga at 1.87 Å (4 O), Zn at 1.96 Å (4 O), Zn at 2.02 Å (3 O), Zn at 2.26 Å (4 O)", "from_the_defect_Å": 2.62, "in_the_perfect_film": "Ga at 1.85 Å (4 O), Zn at 1.91 Å (4 O), Zn at 1.98 Å (4 O), Zn at 2.40 Å (4 O)", "moved_from_there_Å": 0.24, "in_the_perfect_film_in_r²SCAN": {"C_Q_MHz": 3.58, "η": 0.68}, "C_Q_MHz": {"r²SCAN": 3.26, "LAK": 3.09, "HSE06": 3.34}, "η": {"r²SCAN": 0.2, "LAK": 0.2, "HSE06": 0.23}}, {"nucleus": "⁷¹Ga of atom 3", "is": "a metal with a share of the trapped electrons", "neighbours": "O at 1.89, 1.91 and 1.92 Å; nearest metal Zn at 2.68 Å", "from_the_defect_Å": 1.46, "in_the_perfect_film": "O at 1.79, 1.85, 1.86 and 1.88 Å; nearest metal Zn at 3.00 Å", "moved_from_there_Å": 0.36, "s_electrons_gained_in_r²SCAN": 0.07, "in_the_perfect_film_in_r²SCAN": {"C_Q_MHz": -13.4, "η": 0.35}, "C_Q_MHz": {"r²SCAN": -15.7, "LAK": -17.1, "HSE06": -16.7}, "η": {"r²SCAN": 0.53, "LAK": 0.49, "HSE06": 0.5}}], "other_atoms_within_4_Å": {"columns": "the atom (and its neighbours), its distance from the defect in Å, C_Q in MHz in the perfect film in r²SCAN, the same here in r²SCAN, LAK and HSE06, and η here in r²SCAN", "rows": ["Zn 48 (3 O, was 4 O) 1.49 11.5 6.9 7.2 7.3 0.25", "Zn 30 (3 O, was 4 O) 1.78 19.8 17.9 17.7 18.0 0.61", "O 143 (GaZn3) 2.84 -2.37 -3.33 -3.22 -3.43 0.12", "O 103 (Zn4) 2.89 3.30 3.25 3.08 3.33 0.27", "O 87 (Ga2Zn) 2.91 4.09 4.05 3.76 4.25 0.88", "O 148 (GaZn3) 2.97 -2.91 2.96 2.80 3.05 0.73", "O 144 (GaZn3) 2.99 1.78 -1.49 -1.41 -1.53 0.49", "O 131 (Zn4) 3.00 -1.59 -2.02 -1.96 -2.06 0.18", "Ga 10 (4 O) 3.12 11.1 -10.6 -10.7 -11.0 0.62", "O 138 (Zn4) 3.14 1.71 -0.54 -0.50 -0.55 0.45", "Zn 59 (4 O) 3.18 44.0 41.6 42.4 42.1 0.24", "O 133 (GaZn2) 3.37 5.06 4.75 4.41 4.94 0.38", "O 140 (Zn4) 3.38 -2.22 -2.69 -2.57 -2.78 0.70", "Zn 29 (4 O) 3.53 -16.5 -16.5 -16.7 -17.5 0.56", "O 145 (GaZn3) 3.67 2.79 2.75 2.64 2.81 0.90", "Zn 66 (4 O) 3.70 31.9 31.5 32.0 31.7 0.28", "Zn 34 (4 O) 3.79 19.2 22.6 22.8 22.8 0.51", "Zn 45 (4 O) 3.85 22.3 23.9 24.5 24.4 0.82", "Zn 35 (4 O) 3.88 26.3 25.2 25.6 25.7 0.86"]}, "run_times": ["r²SCAN ground state, with core levels and field gradients, in VASP, 2 runs (149 to 150 atoms): 395 to 401 s each on 16 vCPUs (AMD EPYC).", "LAK ground state, with core levels and field gradients, in VASP (149 atoms): 446 s on 16 vCPUs (Intel Xeon).", "HSE06 ground state, with core levels and field gradients, in VASP (149 atoms): 2,613 s on 16 vCPUs (AMD EPYC)."]}